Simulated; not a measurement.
{"formula": "Tl6SI4", "space_group": "P4/mnc", "property": "the band gap in LAK, TASK, mTASK or HLE17, semilocal stand-ins for a hybrid", "method": {"name": "a meta-GGA made for gaps, starting from the crystal as relaxed in r²SCAN+rVV10", "program": "VASP 6.6.1", "settings": {"functional": "HLE17"}, "run_in": "HLE17", "in_general": "Each meta-GGA is self-consistent on the ground state's structure and magnetic order, without spin–orbit coupling. Against measured gaps, our mean signed errors for s–p semiconductors and for insulators over 4.5 eV were: TASK +0.1 and −0.5 eV, mTASK +0.4 and +0.5, LAK −0.2 and −2.4, HLE17 −0.3 and −1.7, and r²SCAN −0.6 and −2.5. All were low for oxides with empty d shells, and TASK averaged −0.7 in oxides and fluorides. VASP gives the levels, and our own scripts find the band edges. Any check in GPAW calls Libxc through a wrapper of our own for LAK and HLE17, and makes some of its PAW files afresh.", "caveats": ["HLE17's authors scaled its exchange and correlation empirically, partly to match semiconductors' measured band gaps, and this crystal may have been among those used."]}, "values": {"band_gap_in_HLE17_in_eV": 2.42, "excess_of_the_least_direct_gap_over_the_band_gap_in_HLE17_in_eV": 0}, "structure": {"cell": {"a": 9.123, "c": 9.635}, "sites": [["Tl", "4e", 0, 0, 0.2999], ["Tl", "8h", 0.1086, 0.3106, 0], ["S", "2a", 0, 0, 0], ["I", "8g", 0.1623, 0.6623, 0.25]], "relaxed_in": "r²SCAN+rVV10", "starting_structure": "a measured one from the Crystallography Open Database"}, "notes_on_the_results": {"notes": ["Band gap in HLE17, by VASP, on the structure that r²SCAN+rVV10 gave: 2.42 eV, direct, at Γ.", "Band gap in r²SCAN+rVV10 itself, by our DFT code in the ground state: 1.75 eV, direct, at Γ."]}, "run_times": {"this_calculation": ["VASP, HLE17 ground state and band-edge search (22 atoms, 3×3×3 k-mesh): 21 min on 16 vCPUs (Intel Xeon)."]}}